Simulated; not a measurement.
{"material": "amorphous SiO₂/largely crystalline HfO₂ with an oxide layer of 75% Sr and 25% Nd", "family": "dipole layers between amorphous silica and largely crystalline hafnia", "design": {"dopant": "Nd", "codopant": "Sr", "share": 75}, "added_cations_1e14_per_cm2": {"Nd": 1.81, "Sr": 5.44}, "method": "Learned potentials made this structure. NEP89 quenched the two films, and PET-MAD relaxed them, and then, with every mass set to 25 u, melted the middle of the stack at 5000 K, held it at 3200 K for 4.5 ps, cooled it to 1400 K in 9 ps and then to 100 K, and relaxed it. r²SCAN in our DFT code at 500 eV (PAW, Γ point, dipole correction) then relaxed it for up to 12 steps, towards 0.12 eV/Å. Atoms tagged 0 stayed where the potentials put them, and those tagged 2 moved as one body. The undoped stacks' and crystalline oxides' values were calculated beforehand in our DFT code, with the same PAW files. A threshold shift is the vacuum step of a blank, which is the same stack with a layer of HfO₂, less this stack's. The learned potential is poor for open 4f shells, so it melted La in place of Nd, and only the DFT relaxation tells the two apart. There Nd is trivalent, with its 4f electrons held in the core, so their levels are left out of the gap.", "check_against_measurements": "This method missed its check: for six elements, differences between mean shifts were 0.32 V off, where 0.25 was allowed and predicting no change gives 0.44. That supports a large change's direction, and not its size. The other quantities are unchecked. No measured shift was compared for Nd. Measured with Sr alone, in other stacks: the most negative of five caps of unknown dose (Kirsch et al., Applied Physics Letters, 2008), whose shifts were 0.25 to 0.6 V in size (Sivasubramani et al., VLSI Symposium 2007).", "limits": "There is no silicon channel, gate metal or fixed charge, and the layer was put at the interface by hand. The potentials have no explicit long-range electrostatics. PET-MAD's energies favour large dipoles more than r²SCAN's do, so it probably exaggerates differences between layers. The slab's free faces can set its gap. The melt's height is fixed by an assumed volume for each oxide, which the added thickness mostly repeats.", "note": "This is one small glass. Its step scatters from glass to glass by 0.6 to 1.2 V, depending on the layer, so only the mean of many is a prediction. A state's shares are as our DFT code divides it among the atoms, and another division would give other shares.", "caution": "Some of these results are doubtful; see the notes after them.", "zero_of_the_shifts": "The blank only adds HfO₂ to HfO₂, which should shift nothing, yet its vacuum step lies 0.26 ± 0.05 V from that of the stack with no layer, for an unknown cause. So the zero of these shifts is unsure by about that much, and those from the blank were mostly more negative than the measured ones.", "threshold_shift_of_all_cells_V": {"mean": -0.955, "standard_error": 0.083, "cells": 128, "mean_from_the_stack_with_no_layer": -0.69}, "r2SCAN": {"vacuum_step_hafnia_less_silica_eV": -1.617, "slab_gap_eV": 3.543, "highest_filled_state_shares": {"O": 0.94, "Si": 0.05, "Hf": 0.0, "Sr": 0.01, "Nd": 0.0}, "lowest_empty_state_shares": {"O": 0.55, "Si": 0.01, "Hf": 0.27, "Sr": 0.07, "Nd": 0.1}, "threshold_shift_V": 0.649, "largest_force_left_eV_per_angstrom": 0.072, "dopants": {"Nd": {"effective_coordination_number": 4.5, "oxygen_bond_angstrom": 2.335, "share_of_its_oxygens_on_Si": 0.3, "share_of_its_oxygens_on_Hf": 0.7}, "Sr": {"effective_coordination_number": 4.89, "oxygen_bond_angstrom": 2.538, "share_of_its_oxygens_on_Si": 0.75, "share_of_its_oxygens_on_Hf": 0.29}}, "Si_O_Si_bridges": 42, "oxygens_on_one_Si": 12, "O_O_bonds": 0}, "structure_from_the_learned_potentials": {"cell_angstrom": [10.5, 10.5, 29.0], "elements": "O O O Si O O Si O O Si Si Si O O Si Si O Si O Si O Si Si Si O O Si O Si O O O Si Si O O Si O O Si O O Si O O O O O O O O O O Si O Si Si O O Si O O O O O O O O Si O O O O Hf Hf O O O O O O O O Hf Hf O O Hf O O O Hf O O O O Hf Hf O O O O Hf O Hf O O O Hf O Hf Hf O O O O O Hf Hf Hf O O O Hf Hf O O Hf O Hf O O O Hf O Hf O O O O Hf O Hf O O Sr O O Sr Nd Sr O O Nd O O Sr O Sr Sr O", "tags": "01101111001111000100001000001101110101111011110100001100111001111000101021211221222121121211111111222211122221221211122112212211122222112112221111111111111111111", "positions_angstrom": [[9.99, 1.163, 5.206], [6.441, 3.349, 15.582], [3.826, 7.498, 10.406], [6.334, 0.602, 6.996], [10.102, 8.523, 9.19], [8.017, 6.618, 12.263], [7.175, 5.42, 13.134], [1.018, 10.391, 10.544], [8.33, 4.993, 7.699], [7.31, 4.896, 8.963], [1.232, 2.748, 8.563], [4.296, 8.809, 9.571], [7.569, 8.697, 10.504], [0.791, 3.139, 10.103], [10.016, 8.405, 7.587], [2.273, 7.023, 6.816], [2.165, 5.665, 5.918], [7.066, 7.246, 11.035], [5.89, 4.426, 8.282], [10.462, 2.546, 5.995], [2.137, 4.033, 7.988], [7.879, 7.685, 5.773], [7.79, 4.338, 15.722], [8.198, 4.75, 6.082], [9.816, 9.944, 7.086], [5.176, 10.099, 6.444], [4.969, 8.501, 6.666], [7.59, 0.715, 5.978], [5.784, 2.293, 14.461], [7.012, 6.289, 9.765], [8.616, 7.689, 7.21], [5.055, 1.096, 15.26], [1.37, 4.159, 11.274], [0.304, 8.929, 10.607], [2.608, 6.528, 8.341], [7.767, 3.692, 9.869], [9.007, 10.452, 5.761], [2.449, 3.549, 12.356], [2.288, 5.265, 10.535], [6.9, 10.119, 9.942], [3.41, 1.198, 10.939], [3.49, 7.952, 6.222], [3.336, 4.275, 13.504], [9.916, 8.885, 11.939], [7.451, 0.76, 10.911], [4.3, 8.103, 14.232], [8.546, 9.016, 5.009], [6.597, 4.359, 12.152], [6.987, 0.029, 8.361], [0.841, 7.789, 6.865], [8.214, 6.169, 5.239], [1.482, 3.083, 5.635], [0.085, 4.647, 12.07], [4.871, 6.979, 13.252], [6.249, 7.796, 5.928], [5.566, 3.624, 6.883], [2.467, 6.738, 9.952], [5.744, 7.55, 11.97], [2.15, 1.447, 8.649], [2.477, 4.132, 6.403], [10.492, 2.224, 7.578], [8.224, 4.767, 14.178], [5.334, 9.812, 10.298], [2.994, 9.638, 9.17], [6.075, 6.192, 14.094], [5.664, 2.043, 7.196], [4.088, 3.887, 6.255], [4.992, 8.235, 8.255], [2.438, 0.489, 9.935], [6.736, 4.058, 5.835], [1.316, 7.612, 10.73], [9.41, 3.754, 5.652], [3.626, 0.371, 21.977], [9.144, 0.382, 19.844], [2.214, 5.627, 22.462], [7.733, 3.82, 18.577], [0.037, 0.243, 18.254], [8.835, 2.129, 23.942], [8.837, 9.125, 23.943], [2.54, 5.623, 20.346], [1.099, 0.378, 22.177], [6.35, 3.879, 22.177], [0.777, 9.128, 23.989], [6.547, 5.59, 18.727], [10.131, 0.377, 23.569], [2.435, 3.713, 18.24], [2.57, 7.677, 18.159], [2.215, 9.127, 22.462], [5.25, 3.897, 18.21], [8.836, 5.629, 23.944], [10.319, 9.078, 20.202], [9.156, 3.973, 19.951], [10.145, 8.025, 17.89], [5.016, 5.577, 20.064], [7.765, 5.694, 20.376], [0.802, 2.18, 16.581], [3.747, 7.26, 19.787], [6.439, 2.165, 18.771], [8.878, 7.372, 21.984], [3.585, 9.125, 23.935], [8.879, 0.373, 21.986], [0.776, 2.128, 23.99], [8.753, 7.836, 16.427], [2.47, 9.135, 20.353], [1.252, 9.093, 18.703], [6.351, 0.38, 22.176], [3.625, 3.875, 21.979], [1.097, 3.877, 22.174], [4.878, 7.377, 23.564], [10.261, 2.334, 19.59], [7.466, 9.128, 22.47], [2.213, 2.128, 22.461], [5.25, 7.228, 18.196], [6.024, 2.128, 23.99], [7.797, 7.349, 18.416], [6.923, 1.709, 13.483], [7.737, 2.022, 20.377], [4.878, 0.376, 23.562], [10.131, 3.877, 23.568], [1.441, 1.939, 18.426], [2.489, 2.023, 20.299], [1.1, 7.377, 22.176], [6.352, 7.379, 22.178], [3.708, 3.936, 19.815], [4.878, 3.877, 23.563], [6.025, 5.627, 23.991], [10.164, 5.585, 19.428], [6.436, 9.002, 18.634], [4.956, 9.02, 20.033], [7.465, 2.129, 22.468], [3.583, 2.126, 23.932], [3.585, 5.629, 23.934], [0.778, 5.626, 23.988], [10.13, 7.377, 23.568], [2.631, 0.216, 18.237], [9.254, 7.348, 19.824], [3.627, 7.373, 21.977], [5.366, 0.333, 18.288], [7.766, 9.249, 20.207], [8.876, 3.876, 21.986], [7.466, 5.628, 22.47], [6.025, 9.13, 23.99], [3.915, 0.319, 19.884], [6.661, 8.942, 16.585], [9.025, 3.482, 16.238], [8.76, 2.928, 11.698], [4.609, 3.235, 13.733], [4.977, 2.131, 20.099], [10.457, 6.793, 13.106], [9.35, 1.106, 16.332], [4.622, 5.242, 16.2], [9.84, 6.587, 15.453], [2.641, 4.642, 14.901], [4.573, 9.635, 16.043], [7.218, 5.603, 16.583], [7.918, 0.671, 18.212], [5.401, 2.464, 11.084], [9.058, 9.446, 15.279], [0.729, 4.703, 16.506], [7.912, 9.844, 12.975], [3.851, 5.748, 12.899]]}, "structure_after_r2SCAN": {"cell_angstrom": [10.5, 10.5, 29.0], "elements": "O O O Si O O Si O O Si Si Si O O Si Si O Si O Si O Si Si Si O O Si O Si O O O Si Si O O Si O O Si O O Si O O O O O O O O O O Si O Si Si O O Si O O O O O O O O Si O O O O Hf Hf O O O O O O O O Hf Hf O O Hf O O O Hf O O O O Hf Hf O O O O Hf O Hf O O O Hf O Hf Hf O O O O O Hf Hf Hf O O O Hf Hf O O Hf O Hf O O O Hf O Hf O O O O Hf O Hf O O Sr O O Sr Nd Sr O O Nd O O Sr O Sr Sr O", "tags": "01101111001111000100001000001101110101111011110100001100111001111000101021211221222121121211111111222211122221221211122112212211122222112112221111111111111111111", "positions_angstrom": [[9.99, 1.163, 5.206], [6.75, 3.154, 15.363], [3.926, 7.466, 10.425], [6.334, 0.602, 6.996], [10.155, 8.525, 9.18], [8.216, 6.534, 12.19], [7.453, 5.301, 13.079], [1.11, 10.419, 10.491], [8.33, 4.993, 7.699], [7.31, 4.896, 8.963], [1.28, 2.712, 8.536], [4.371, 8.794, 9.607], [7.66, 8.642, 10.491], [0.963, 3.065, 10.116], [10.016, 8.405, 7.587], [2.273, 7.023, 6.816], [2.165, 5.665, 5.918], [7.179, 7.198, 11.059], [5.89, 4.426, 8.282], [10.462, 2.546, 5.995], [2.137, 4.033, 7.988], [7.879, 7.685, 5.773], [8.217, 3.939, 15.456], [8.198, 4.75, 6.082], [9.816, 9.944, 7.086], [5.176, 10.099, 6.444], [4.969, 8.501, 6.666], [7.59, 0.715, 5.978], [6.096, 2.058, 14.293], [7.018, 6.271, 9.773], [8.616, 7.689, 7.21], [5.553, 0.757, 15.089], [1.563, 4.085, 11.296], [0.412, 8.95, 10.557], [2.608, 6.528, 8.341], [7.771, 3.655, 9.822], [9.007, 10.452, 5.761], [2.642, 3.528, 12.406], [2.423, 5.252, 10.572], [6.99, 10.062, 9.928], [3.505, 1.292, 10.799], [3.49, 7.952, 6.222], [3.671, 4.116, 13.526], [10.043, 8.898, 11.894], [7.616, 0.697, 10.839], [4.708, 7.937, 14.445], [8.546, 9.016, 5.009], [6.764, 4.292, 12.121], [6.987, 0.029, 8.361], [0.841, 7.789, 6.865], [8.214, 6.169, 5.239], [1.482, 3.083, 5.635], [0.251, 4.549, 12.055], [5.185, 6.831, 13.397], [6.249, 7.796, 5.928], [5.566, 3.624, 6.883], [2.567, 6.716, 9.951], [5.912, 7.483, 12.064], [2.191, 1.4, 8.525], [2.477, 4.132, 6.403], [10.492, 2.224, 7.578], [8.59, 4.584, 13.984], [5.431, 9.763, 10.343], [3.082, 9.628, 9.19], [6.437, 6.038, 14.146], [5.664, 2.043, 7.196], [4.088, 3.887, 6.255], [4.992, 8.235, 8.255], [2.524, 0.517, 9.858], [6.736, 4.058, 5.835], [1.414, 7.619, 10.69], [9.41, 3.754, 5.652], [4.828, 0.087, 21.846], [10.337, 0.1, 19.721], [3.416, 5.344, 22.331], [8.959, 3.517, 18.412], [1.21, 0.008, 18.117], [10.036, 1.845, 23.811], [10.038, 8.841, 23.812], [3.708, 5.356, 20.203], [2.3, 0.094, 22.046], [7.552, 3.596, 22.046], [1.978, 8.845, 23.858], [7.67, 5.291, 18.552], [11.332, 0.094, 23.438], [3.727, 3.427, 18.094], [3.796, 7.51, 17.958], [3.416, 8.844, 22.332], [6.431, 3.539, 18.213], [10.037, 5.346, 23.813], [11.482, 8.781, 20.042], [10.32, 3.697, 19.815], [11.292, 7.78, 17.693], [6.174, 5.307, 19.938], [8.956, 5.419, 20.222], [1.651, 2.243, 16.626], [4.906, 7.007, 19.666], [7.601, 1.867, 18.706], [10.08, 7.088, 21.854], [4.786, 8.842, 23.804], [10.08, 0.089, 21.855], [1.978, 1.845, 23.859], [9.737, 7.866, 16.313], [3.614, 8.878, 20.198], [2.389, 8.842, 18.534], [7.552, 0.096, 22.046], [4.827, 3.591, 21.848], [2.299, 3.594, 22.043], [6.08, 7.094, 23.433], [11.455, 2.056, 19.536], [8.668, 8.845, 22.339], [3.414, 1.845, 22.331], [6.391, 6.996, 18.161], [7.226, 1.844, 23.86], [8.928, 7.076, 18.217], [7.24, 1.63, 13.262], [8.94, 1.748, 20.257], [6.079, 0.093, 23.432], [11.332, 3.593, 23.437], [2.58, 1.749, 18.273], [3.653, 1.74, 20.155], [2.301, 7.093, 22.045], [7.553, 7.096, 22.048], [4.918, 3.636, 19.726], [6.08, 3.594, 23.432], [7.226, 5.344, 23.86], [11.291, 5.294, 19.144], [7.556, 8.739, 18.537], [6.108, 8.786, 19.946], [8.666, 1.845, 22.338], [4.785, 1.842, 23.802], [4.787, 5.345, 23.803], [1.98, 5.343, 23.858], [11.332, 7.093, 23.437], [3.782, -0.029, 18.023], [10.387, 7.065, 19.637], [4.829, 7.09, 21.847], [6.49, 0.082, 18.188], [8.943, 8.935, 20.075], [10.077, 3.592, 21.855], [8.667, 5.345, 22.34], [7.226, 8.846, 23.859], [5.049, 0.068, 19.753], [7.672, 8.714, 16.461], [9.422, 2.935, 15.766], [8.934, 2.862, 11.583], [4.852, 2.942, 13.604], [6.174, 1.812, 20.069], [10.676, 6.76, 12.899], [10.379, 0.916, 16.267], [5.119, 4.859, 16.379], [10.377, 6.44, 15.251], [3.132, 4.425, 15.0], [5.375, 9.339, 16.161], [7.87, 5.126, 16.496], [9.059, 0.339, 18.124], [5.592, 2.47, 10.944], [10.102, 9.432, 15.181], [1.148, 4.616, 16.362], [8.136, 9.877, 12.917], [4.172, 5.615, 12.98]]}, "notes_on_the_results": {"known_limit": "Where our DFT code holds a lanthanide's 4f shell in the core, it uses pslibrary's PAW files with an added f projector. That projector was set by agreement with VASP, so a repeat in VASP isn't wholly independent. "}, "run_times": ["melt and quench of 2 cells with the learned potential PET-MAD, 64 runs (161 atoms): 1,930 to 5,712 s each on 4 vCPUs (AMD EPYC, Intel Xeon).", "r²SCAN relaxation in our DFT code, 128 runs (161 atoms): 146 to 1,354 s each on 16 vCPUs (AMD EPYC, Intel Xeon).", "HSE06 single point in our DFT code, 4 runs (161 atoms): 535 to 1,103 s each on 16 vCPUs (AMD EPYC, Intel Xeon)."]}